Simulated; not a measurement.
{"formula": "Ba8RhZn2", "space_group": "C2/m", "property": "electric field gradients and quadrupole couplings", "method": {"name": "r²SCAN+rVV10", "program": "dft", "known_error": "In our tests on 74 crystals, none a known magnet or with a U, 83 quadrupole couplings lay typically 10% from the measured ones, but small ones can be far off, and in four salts with nearly degenerate d orbitals Fe's Mössbauer splittings were mostly 1.6 to 3 times too large."}, "notes": ["The gradients are for atoms at rest. Vzz is the tensor's principal value of largest size. A coupling is the size of eQVzz/h, for the isotope's tabulated quadrupole moment Q (Stone, IAEA, INDC(NDS)-0833, 2021). A site's number counts its element's sites in the structure's order.", "The gradients are those of the magnetic state, whose order, uneven filling of the orbitals or slight distortion can give a site a gradient or an asymmetry that the structure's symmetry forbids. Where it makes a site's atoms differ, the largest is given. An NQR line leaves out the hyperfine field of that order, which would split it.", "The remaining notes are on the crystal's structure and ground state.", "r²SCAN+rVV10 can give a metal moments that are too large, or that the real one lacks, and can choose the wrong order."], "caution": "Some of these results are doubtful; see the notes after them.", "structure": {"cell": {"a": 15.337, "b": 8.409, "c": 8.451, "beta": 90.89}, "sites": [["Ba", "4i", 0.1924, 0, 0.1055], ["Ba", "4i", 0.2952, 0, 0.5976], ["Ba", "8j", 0.0378, 0.2485, 0.7585], ["Rh", "2a", 0, 0, 0], ["Zn", "4i", 0.0874, 0, 0.461]], "relaxed_in": "r²SCAN+rVV10", "starting_structure": "a calculated one from the Alexandria database"}, "values": {"sites": {"Ba1": {"Vzz_1e21_V_per_m2": -3.95, "asymmetry": 0.19, "isotope": "137Ba", "quadrupole_coupling_size_MHz": 22.5, "highest_NQR_line_MHz": 11.3}, "Ba2": {"Vzz_1e21_V_per_m2": 5.31, "asymmetry": 0.04, "isotope": "137Ba", "quadrupole_coupling_size_MHz": 30.3, "highest_NQR_line_MHz": 15.2}, "Ba3": {"Vzz_1e21_V_per_m2": 2.94, "asymmetry": 0.79, "isotope": "137Ba", "quadrupole_coupling_size_MHz": 16.8, "highest_NQR_line_MHz": 9.22}, "Rh": {"Vzz_1e21_V_per_m2": 1.54, "asymmetry": 0.56}, "Zn": {"Vzz_1e21_V_per_m2": 3.71, "asymmetry": 0.53, "Vzz_axis": "at 89° to its shortest bond (to Zn)", "isotope": "67Zn", "quadrupole_coupling_size_MHz": 10.9, "highest_NQR_line_MHz": 3.13}}}, "ground_state": {"method": "r²SCAN+rVV10", "program": "dft", "energy_above_hull_meV_per_atom": 64, "magnetic_order": "ferromagnetic", "kind_of_order_is_decided_in_this_method": false}, "notes_on_the_results": {"notes": ["At Ba1, Ba2, Ba3 and Rh, a coarser mesh of k-points may change the gradient by up to a quarter, or by 0.04 × 10²¹ V/m² where it is small.", "The remaining notes are on the crystal's structure and ground state.", "The magnetic order is undecided, since a rougher run with opposed spins, which are slight within the atomic spheres, ended near or below parallel spins and wasn't followed up."]}, "run_times": {"this_property": ["r²SCAN+rVV10 single point with electric field gradients, with its SCF unconverged (11 atoms, 360 k-points, spin-polarised): 6.1 min on 16 vCPUs (AMD EPYC).", "r²SCAN+rVV10 single point with electric field gradients (11 atoms, 360 k-points, spin-polarised): 10 min on 32 vCPUs (AMD EPYC).", "r²SCAN+rVV10 single point with electric field gradients (11 atoms, 180 k-points, spin-polarised): 3.1 min on 16 vCPUs (Intel Xeon).", "Together these used 8.0 vCPU-hours."]}}